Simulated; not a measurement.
{"formula": "Ag4PuF10", "space_group": "I4/m", "property": "electric field gradients and quadrupole couplings", "method": {"name": "r²SCAN+U (U = 1 eV on Pu)", "program": "dft", "known_error": "In our tests on 74 crystals, none a known magnet or with a U, 83 quadrupole couplings lay typically 10% from the measured ones, but small ones can be far off, and in four salts with nearly degenerate d orbitals Fe's Mössbauer splittings were mostly 1.6 to 3 times too large."}, "notes": ["The gradients are for atoms at rest. Vzz is the tensor's principal value of largest size. A site's number counts its element's sites in the structure's order.", "Spin–orbit coupling is left out, which can move the gradients at and beside Pu. In our tests it moved some heavy elements' by next to nothing, and Bi's in Bi₂Se₃ by over half.", "The remaining notes are on the crystal's structure and ground state.", "r²SCAN+U can choose the wrong magnetic order, or give one to a crystal that really has none."], "caution": "Some of these results are doubtful; see the notes after them.", "values": {"sites": {"Ag": {"Vzz_1e21_V_per_m2": -10.8, "asymmetry": 0.49, "Vzz_axis": "at right angles to c"}, "Pu": {"Vzz_1e21_V_per_m2": null}, "F1": {"Vzz_1e21_V_per_m2": -4.34, "asymmetry": 0.51}, "F2": {"Vzz_1e21_V_per_m2": -4.56, "asymmetry": 0.85}}}, "structure": {"cell": {"a": 8.748, "c": 5.511}, "sites": [["Ag", "8h", 0.1935, 0.411, 0], ["Pu", "2a", 0, 0, 0], ["F", "4d", 0, 0.5, 0.25], ["F", "16i", 0.1171, 0.1726, 0.2412]], "relaxed_in": "r²SCAN+U (U = 1 eV on Pu)", "starting_structure": "a calculated one from the Alexandria database"}, "ground_state": {"method": "r²SCAN+U", "program": "dft", "energy_above_hull_meV_per_atom": 23, "magnetic_order": "ferrimagnetic"}, "notes_on_the_results": {"notes": ["In 10²¹ V/m², Vzz comes out as +15.9 (asymmetry 0.81) at Pu. That isn't given as a value, since the f shell may be partly filled, and this calculation can't be relied on for which of its orbitals are filled.", "By Löwdin's projections, Ag's d orbitals hold 9.62 electrons, and dxy + dx²−y² − (dxz + dyz)/2 − dz² is −0.33, with z along the axis of Vzz. These counts move charge from anions to cations, so they compare only between sites with like neighbours, and to about 0.03 electron. A positive imbalance makes Vzz more positive, but uneven p orbitals, which aren't counted, often outweigh it.", "At F1 and F2, a coarser mesh of k-points may change the gradient by up to a quarter, or by 0.04 × 10²¹ V/m² where it is small.", "The gradients are those of the magnetic state, whose order, uneven filling of the orbitals or slight distortion can give a site a gradient or an asymmetry that the structure's symmetry forbids. Where it makes a site's atoms differ, the largest is given. Vzz runs from −4.56 to −4.09 at F2.", "Where the asymmetry is near 1, Vzz's sign and axis say little.", "The remaining notes are on the crystal's structure and ground state.", "The ground state's moments on plutonium are the spins alone, without the orbital moments that spin–orbit coupling brings. The real moments on plutonium, and their order, may be quite different, or they may vanish.", "An order of the f orbitals strains the crystal by up to 0.3% and shifts atoms by up to 0.02 Å, which is averaged out in the structure that is given.", "The electrons with a U may settle in several states, and this is the lowest that a search found in this cell.", "The ground state's Fermi level lies about 0.3 eV below a gap of about 1.3 eV, with 2 holes between them for every 15 atoms.", "The crystal comes out as a metal with its U, which suits insulators: a U favours moments, and an order of charges or orbitals that would open a gap can be missed."]}, "run_times": {"this_property": ["r²SCAN+U single point with electric field gradients, 2 runs (15 atoms, spin-polarised): 36 s (384 k-points) and 76 s (1,008 k-points) on 16 vCPUs (AMD EPYC).", "r²SCAN+U single point (15 atoms, 384 k-points, spin-polarised): 42 s on 16 vCPUs (AMD EPYC).", "Together these used 41 vCPU-minutes."]}}